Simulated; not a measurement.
{"title": "Selective deposition: binding and first reactions of Si(NCO)₄ [tetrakis(isocyanato)silane] on bare Cu(111)", "notation": "A star marks what is bound to the surface. NCO is isocyanato.", "series": [{"series": "Selective deposition: Si(NCO)₄ [tetrakis(isocyanato)silane] on each surface", "what_changes": "the surface"}, {"series": "Selective deposition: each precursor on bare Cu(111)", "what_changes": "the precursor"}], "method": {"slab": "The slab was cut from the bulk crystal, with 4 atomic layers. The lowest 2 are held at the bulk's places. For this record DFT relaxed all but the 32 held atoms of the slab's 64 (Cu₆₄), in a periodic cell of 10.07 by 10.07 Å at 120° (0.88 nm²) that is 27.5 Å high.", "dft": "Plane-wave PAW DFT, with a cutoff of 540 eV (around which the plane waves fade out), a 4×4 mesh of k-points shifted from Γ by 0.5 and 0.5 of a step, Gaussian smearing of 0.2 eV and a dipole correction. Each gas is one molecule in a box, at the same cutoff. Structures were converged on r²SCAN+rVV10's own forces, to 0.03 eV/Å unless a doubt says otherwise, by our optimiser, in which a learned potential only chooses the next point. Each energy is then a single point with a search for lower electronic states, magnetic ones included. The values in optB88-vdW, rev-vdW-DF2 and RPBE are such single points on r²SCAN+rVV10's structures, and not those methods' own minima or saddles. RPBE has no dispersion term, so can put a state that dispersion binds, as it does a large adsorbed molecule, far too high.", "search_for_poses": "Poses of the whole molecule were proposed by the learned potential PET-MAD-S 1.6.0 and another learned potential, from 240 starts and by brief heating. DFT relaxed 6 of the lowest. The bound state is the lowest that stayed whole, of those and of the reactions' own starts, and a lower one may exist.", "search_for_reactions": "The sorts of reaction were chosen by rule, from the molecule's groups and the face's sites. Each was searched with the potential PET-MAD (PET-MAD-S 1.6, learned from r²SCAN without spin), with D3(BJ) added, from many docked starts at a few sites of each kind and from the lowest poses, by climbing from half-made bonds and by driving them. DFT followed the likeliest paths of the likeliest sorts, going by their tops and by how firmly their products are held. A product is its own path's, where one was joined, and a lower one may lie at another site. A saddle has a negative curvature in DFT, and was followed down on both sides unless its outcome says otherwise. No barrier was searched for between the gas, the bound state and a path's own start. A lower path, or another reaction altogether, may exist.", "warnings": "The optimiser's points go through the program's interface for dynamics, which can warn of a trajectory's energy whenever the search jumps to an unrelated structure. A real change of electronic state at a given structure shows against its single point, and is then listed as a doubt.", "states": "All of these are r²SCAN+rVV10's, unless a key names another method. An atom's number is its place in the cell, and a bonded neighbour is any atom within about 1.3 times the sum of the covalent radii, which at a saddle can be a mere contact. Energies count from the surface before the step, with any arriving gas far away. An imaginary wavenumber is from DFT's curvature along a direction that the optimiser's model gave, so its size is a lower limit. Where a molecule has no bound empty level, its LUMO is a state of its box. A d band's centre is taken from 10 eV below the Fermi level to 5 eV above. The dipole is the whole cell's, and is positive where its positive end is on top. Lists of vibrations hold the other atoms still, and so can give a smaller imaginary one. Positions are those of the molecule and the atoms that hold it, with the vacuum along +z."}, "known_errors": ["This method's transition states missed our check against measurements: r²SCAN+rVV10 put 18 of 19, mostly of small molecules on silicon and metals, lower against the gas than experiments do, and was off by 0.38 eV on average (76% of their mean size, or 3.7 decades in a rate at 250 °C), and rev-vdW-DF2 by 0.30 eV (59%). A second check judged r²SCAN+rVV10's mean errors by pass marks that we fixed beforehand. Its measurements are mostly of small molecules, and its desorptions mostly of weakly bound ones, near 200 K. The 55 free-energy barriers to desorption from metals were 22% off, mostly too high, which passes, but is no better than guessing one value for all (rev-vdW-DF2 was 30% off, mostly too low, and misses). Without Au and Ag r²SCAN+rVV10's error is 32%, which would miss. The 31 on bare oxides and graphite were 18% off, which passes (rev-vdW-DF2 was 29% off, and misses). The 20 prefactors of desorption were 1.5 decades off, mostly too high, which only just passes, but is no better than guessing one value for all. The 16 free-energy barriers to a first reaction on metals were 26% off, mostly too low, which misses (rev-vdW-DF2 was 26% off, mostly too low, and misses). The 14 free-energy barriers to a layer's decomposition on metals were 51% off, mostly too high, which misses, and is no better than guessing one value for all (rev-vdW-DF2 was 50% off, and misses). The worst was four times too high, in a perfect layer that left its fragments no free site, and 3 more layers gave no value. The 10 chances that a precursor reacts at a collision were 4.2 decades off, too high in 8, which misses, and is no better than guessing one value for all (rev-vdW-DF2 was 4.0 decades off, too high in 8, and misses). About half of those references are our estimates from the dose that saturates a face, whereas the calculation is for its best site. The 12 chances that H₂ or CH₄ reacts at a collision with a metal were 1.6 decades off, too high in 12, which passes (rev-vdW-DF2 was 1.0 decades off, too high in 10, and passes). The 43 full layers' densities were 27% off, which misses. On metals the outcome was right for 42 of 43 molecules that react on heating, and 18 of 27 that leave whole, which misses. Another 5 of its slowest cases hadn't ended. No rate was checked for a precursor of Mo, Ru or Hf, on a native oxide, or for any precursor on a layer.", "In r²SCAN+rVV10, 39 bound states moved by 0.02 eV on average (1% of the binding), and by 0.2 eV at most. The tops of 34 fastest reactions moved by 0.11 eV (11% of the barrier): four were lower by 0.1 to 0.5 eV, and three were higher, the worst by 0.8 and 1.2 eV. Once a slower reaction's top fell by 0.5 eV, which made it the fastest. Both searches share their potentials and their rules for sites, so they can miss the same path.", "Outside the rates, energies are electronic ones, extrapolated to no smearing, with no zero-point, thermal or entropy terms and no spin–orbit coupling. They hold for this slab and coverage, and the slab's size wasn't varied for this case.", "The face is one ideal slab, without steps, defects or impurities other than any that its description names, and it carries one such molecule in each cell.", "These are calculated steps on ideal slabs, and no forecast of whether or where a film grows, even where the methods agree. A rule that we built on such steps called 22 of 50 published cases of selective deposition rightly (44%), where always saying “no selectivity” gets 25."], "binding": {"value": {"quantity": "adsorption energy, which is negative where it binds. With its sign turned it's the barrier to desorption, if none lies in the way of adsorption", "eV": {"r²SCAN+rVV10": -0.8, "optB88-vdW": -0.74, "rev-vdW-DF2": -0.54, "RPBE": 0.54}, "agreement": "The slab's 3 methods with dispersion agree on the sign, and span 0.26 eV, or 32% of r²SCAN+rVV10's value. RPBE, without dispersion, has the opposite sign to r²SCAN+rVV10."}, "relaxed_poses_above_the_lowest_in_r²SCAN+rVV10_eV": "0.00, 0.00, 0.00, 0.00, 0.00, 0.07. These are the relaxations' own energies, before any search for a lower magnetic state.", "held_by": "no bond or hydrogen bond, going by distances", "shortest_distances_Å": {"its N to the face's Cu": 3.08}, "states": {"the surface alone": {"bonded_neighbours_Å": {"Cu49": "9 Cu at 2.50 to 2.52", "Cu64": "9 Cu at 2.50 to 2.52"}, "bader_charges_e": {"Cu49": -0.03, "Cu64": -0.03}, "work_function_eV": 4.93, "d_band_centres_from_the_fermi_level_eV": {"Cu49": -2.64, "Cu64": -2.64}, "dipole_e_Å": 0.0}, "the free molecule": {"bonded_neighbours_Å": {"Si65": "N74 1.68, N77 1.68, N71 1.68, N68 1.69", "N71": "C70 1.20, Si65 1.68", "N74": "C73 1.20, Si65 1.68"}, "bader_charges_e": {"Si65": 3.31, "N71": -1.8, "N74": -1.8}, "homo_lumo_gap_eV": {"r²SCAN+rVV10": 6.81}}, "the bound molecule": {"bonded_neighbours_Å": {"Cu49": "9 Cu at 2.50 to 2.52", "Cu64": "9 Cu at 2.51 to 2.52", "Si65": "N68 1.68, N74 1.69, N71 1.69, N77 1.69", "N71": "C70 1.20, Si65 1.69", "N74": "C73 1.20, Si65 1.69"}, "bader_charges_e": {"Cu49": 0.0, "Cu64": 0.0, "Si65": 3.31, "N71": -1.81, "N74": -1.81, "sum over the atoms from the gas": -0.1}, "work_function_eV": 4.61, "dipole_e_Å": 0.16}}, "vibrations": {"method": "r²SCAN+rVV10, harmonic, with imaginary wavenumbers written as negative", "moving_atoms": "C4N4O4Si", "zero_point_energy_less_the_reactants_eV": -0.0, "wavenumbers_per_cm": [2417, 2368, 2339, 2338, 1498, 1493, 1492, 1489, 726, 710, 704, 628, 613, 604, 601, 600, 592, 587, 582, 482, 329, 324, 291, 240, 240, 63, 60, 55, 53, 51, 45, 32, 29, 24, 20, 19, 17, 14, 10]}, "positions_Å": "Cu49 -0.01 5.82 12.14; Cu64 -1.27 3.64 12.15; Si65 -0.02 4.37 15.85; O66 2.54 1.41 15.21; C67 1.89 2.37 15.30; N68 1.26 3.39 15.36; O69 -3.80 3.42 15.29; C70 -2.65 3.61 15.29; N71 -1.46 3.77 15.22; O72 1.14 8.11 15.28; C73 0.71 7.03 15.29; N74 0.23 5.92 15.24; O75 0.71 4.14 19.73; C76 0.32 4.27 18.64; N77 -0.12 4.42 17.53"}, "reactions": [{"sort": "scission of its Si–NCO bond", "equation": "Si(NCO)₄ → Si(NCO)₃* + NCO*", "outcome": "DFT joined no sound path from the reactants to the product. A proposed top converged to a saddle, which wasn't followed down.", "doubts": ["Some of these results are doubtful; see the notes after them."], "values": [{"quantity": "barrier, from the bound molecule to the highest saddle", "eV": {"r²SCAN+rVV10": 1.08, "optB88-vdW": 1.21, "rev-vdW-DF2": 1.13, "RPBE": 1.62}, "agreement": "The slab's 3 methods with dispersion span 0.13 eV, or 12% of r²SCAN+rVV10's value."}, {"quantity": "energy of the highest saddle, from the reactants apart", "eV": {"r²SCAN+rVV10": 0.28, "optB88-vdW": 0.46, "rev-vdW-DF2": 0.59, "RPBE": 2.16}, "agreement": "The slab's 3 methods with dispersion agree on the sign, and span 0.31 eV, or 111% of r²SCAN+rVV10's value. RPBE, without dispersion, has the same sign as r²SCAN+rVV10."}, {"quantity": "reaction energy with all the products on the surface, from the reactants apart", "eV": {"r²SCAN+rVV10": -1.02, "optB88-vdW": -0.56, "rev-vdW-DF2": -0.45, "RPBE": 1.31}, "agreement": "The slab's 3 methods with dispersion agree on the sign, and span 0.57 eV, or 56% of r²SCAN+rVV10's value. RPBE, without dispersion, has the opposite sign to r²SCAN+rVV10."}], "states": [{"state": "the saddle", "lengths_Å": {"Si65–N71": 1.81, "N71–Cu49": 2.92}, "imaginary_wavenumber_per_cm": 163, "bonded_neighbours_Å": {"Cu49": "9 Cu at 2.50 to 2.54, Si65 2.85", "Si65": "N74 1.70, N68 1.72, N77 1.80, N71 1.81, Cu49 2.85", "N71": "C70 1.23, Si65 1.81, Cu61 2.17"}, "bader_charges_e": {"Cu49": -0.09, "Si65": 3.04, "N71": -1.69}, "work_function_eV": 5.04, "dipole_e_Å": -0.05}, {"state": "the surface after the step", "is": "a minimum", "energy_eV": -1.02, "lengths_Å": {"Si65–N74": 4.28, "Si65–Cu53": 2.78, "N74–Cu49": 2.03}, "bonded_neighbours_Å": {"Cu49": "N74 2.03, 9 Cu at 2.47 to 2.61", "Cu53": "9 Cu at 2.50 to 2.56, Si65 2.78", "Si65": "N71 1.73, N68 1.73, N77 1.75, Cu54 2.32, Cu58 2.72, Cu53 2.78", "N74": "C73 1.22, Cu64 2.03, Cu49 2.03, Cu61 2.04"}, "bader_charges_e": {"Cu49": 0.19, "Cu53": 0.11, "Si65": 2.34, "N74": -1.49, "sum over the atoms from the gas": -0.8}, "work_function_eV": 5.32, "dipole_e_Å": -0.17, "other_bonds_since_the_reactants": "Cu54–Si65, Cu58–Si65, Cu61–N74 and Cu64–N74 formed"}], "vibrations_at_its_top": {"method": "r²SCAN+rVV10, harmonic, with imaginary wavenumbers written as negative", "moving_atoms": "C4CuN4O4Si", "zero_point_energy_less_the_reactants_eV": -0.05, "wavenumbers_per_cm": [2374, 2328, 2261, 2253, 1477, 1464, 1349, 1333, 694, 686, 675, 642, 607, 601, 585, 578, 573, 554, 535, 433, 402, 299, 275, 214, 196, 174, 164, 132, 122, 104, 86, 77, 73, 61, 50, 41, 31, 29, 17, 14, -12, -168]}, "positions_Å": {"the saddle": "Cu49 -0.01 5.82 12.15; Cu52 1.24 3.64 12.24; Cu61 -2.53 5.81 12.24; Si65 -0.54 4.77 14.74; O66 1.10 7.36 17.24; C67 0.53 6.51 16.69; N68 -0.07 5.61 16.16; O69 -2.72 7.78 15.47; C70 -2.32 6.82 14.94; N71 -1.95 5.83 14.32; O72 -3.28 1.97 15.24; C73 -2.35 2.67 15.19; N74 -1.35 3.34 15.15; O75 3.16 4.29 15.45; C76 2.12 4.20 14.94; N77 1.06 4.07 14.34", "the surface after the step": "Cu49 0.02 5.85 12.18; Cu53 2.53 5.80 12.22; Cu54 1.29 8.02 12.17; Cu58 3.75 8.01 12.15; Cu61 -2.58 5.85 12.21; Cu64 -1.27 3.58 12.19; Si65 2.12 7.61 14.29; O66 -1.61 8.23 15.07; C67 -0.46 8.07 15.15; N68 0.73 7.90 15.27; O69 4.74 10.40 15.11; C70 4.05 9.46 15.10; N71 3.37 8.47 15.13; O72 -1.16 5.00 15.94; C73 -1.21 5.03 14.77; N74 -1.26 5.08 13.56; O75 3.94 4.38 15.65; C76 3.24 5.17 15.16; N77 2.49 5.93 14.59"}, "notes_on_the_results": {"doubts": ["Its saddle is DFT's version of a proposed path's top, and wasn't joined to the reactants and the product, so a higher one may lie on the way."]}}], "rates": {"about": "Rates are by transition-state theory, from each named method's energies on r²SCAN+rVV10's structures, with a value for each temperature. The spread is the range of the methods' logarithms. rev-vdW-DF2 and optB88-vdW are close kin, so their agreement shows little. Gases are ideal, with their translation, rigid rotation, symmetry number and spin. Calculated vibrations are r²SCAN+rVV10's harmonic ones, of the whole molecule and of the surface's light atoms that it engages. A small imaginary one counts as real, and any under 50 cm⁻¹ is raised to that. Every site is taken to cover 0.2 nm², to match the calculated one, to ignore its neighbours and to trap each molecule that strikes it while it's empty. Desorption follows from that by detailed balance. “At once” marks a constant over kT/h, about 10¹³ s⁻¹, where this theory fails and no spread is given. A reaction's rate is how fast an unreacted site is converted for good, if that were its only reaction. A product can fall back until its by-product leaves, or until a further step uses it up, which is assumed to take a second. Only the time that a site spends unreacted is counted, so a rate can exceed that step's. The rate includes the wait for a molecule, so it can't exceed the collisions, and methods that all reach that limit may still differ on the barrier. Tunnelling, other conformers and a weakly bound molecule's free gliding are left out, so the spread isn't the whole error. These are single steps on an ideal face, and not rates of growth.", "celsius": [150, 250, 350, 450], "gas_pressure_Pa": 10, "log10_collisions_with_a_site_per_second": [4.3, 4.2, 4.2, 4.1], "the_whole_molecule": {"vibrations": "calculated", "entropy_of_adsorption_J_per_mol_K_at_250_C_and_1_bar": -180, "desorption": {"log10_prefactor_per_second_at_250_C": 17.4, "arrhenius_activation_energy_eV_at_250_C": {"r²SCAN+rVV10": 0.7, "optB88-vdW": 0.64}, "log10_rate_constant_per_second": {"r²SCAN+rVV10": [9.0, 10.7, 11.7, 12.5], "rev-vdW-DF2": [12.2, "at once", "at once", "at once"], "optB88-vdW": [9.7, 11.2, 12.2, 12.9], "spread": [3.2, null, null, null]}}, "log10_share_of_sites_taken_if_it_did_not_react": {"r²SCAN+rVV10": [-4.8, -6.4, -7.5, -8.3], "rev-vdW-DF2": [-7.9, -9.0, -9.7, -10.1], "optB88-vdW": [-5.4, -7.0, -8.0, -8.7], "spread": [3.1, 2.6, 2.2, 1.8]}}, "reactions": [{"equation": "Si(NCO)₄ → Si(NCO)₃* + NCO*", "note": "By r²SCAN+rVV10 at 350 °C its product mostly falls back, so its rate rests on the assumed further step, and would be higher if that is quicker, as when its parts move apart on the metal or one of them desorbs.", "vibrations": "calculated", "over_its_transition_state_from_the_bound_molecule": {"log10_prefactor_per_second_at_250_C": 11.4, "arrhenius_activation_energy_eV_at_250_C": {"r²SCAN+rVV10": 1.04, "rev-vdW-DF2": 1.09, "optB88-vdW": 1.17}, "log10_rate_constant_per_second": {"r²SCAN+rVV10": [-0.9, 1.4, 3.0, 4.2], "rev-vdW-DF2": [-1.5, 0.9, 2.6, 3.8], "optB88-vdW": [-2.5, 0.2, 2.0, 3.3], "spread": [1.6, 1.2, 1.0, 0.9]}}, "log10_reverse_rate_constant_per_second": {"r²SCAN+rVV10": [-3.1, -0.2, 1.8, 3.3], "rev-vdW-DF2": [-0.1, 2.3, 3.9, 5.1], "optB88-vdW": [0.1, 2.4, 4.0, 5.2], "spread": [3.2, 2.6, 2.2, 1.9]}, "log10_rate_of_first_reaching_its_product_per_site_per_second": {"r²SCAN+rVV10": [-5.7, -5.0, -4.5, -4.1], "rev-vdW-DF2": [-9.4, -8.0, -7.0, -6.3], "optB88-vdW": [-7.9, -6.8, -6.0, -5.4], "spread": [3.7, 3.0, 2.5, 2.2]}, "log10_rate_per_site_per_second": {"r²SCAN+rVV10": [-5.7, -5.2, -6.4, -7.4], "rev-vdW-DF2": [-9.7, -10.3, -11.0, -11.4], "optB88-vdW": [-8.3, -9.2, -10.0, -10.6], "spread": [4.0, 5.1, 4.6, 4.0]}}]}, "run_times": ["placing of the adsorbate's starts, by geometry alone: 3 s on 4 vCPUs (AMD EPYC).", "relaxations with a learned potential, and not DFT, 2 runs (77 atoms): 1 to 51 s each on one shared H100.", "anneals by molecular dynamics, and relaxations with a learned potential, and not DFT, 2 runs (77 atoms): 38 to 74 s each on one shared H100.", "search for poses with the learned potential PET-MAD-S 1.6.0 and D3 (77 atoms): 1,424 s on 16 vCPUs (AMD EPYC).", "r²SCAN+rVV10 relaxation, with the learned potential PET-MAD choosing the steps, 8 runs (64 to 77 atoms): 85 to 956 s each on 16 vCPUs (AMD EPYC, Intel Xeon).", "r²SCAN+rVV10 single point, with a search for lower electronic states, 5 runs (64 to 77 atoms): 797 to 2,573 s each on 16 vCPUs (AMD EPYC, Intel Xeon).", "r²SCAN+rVV10 relaxation of a molecule in the DFT code, with the learned potential PET-MAD choosing the steps (13 atoms): 42 s on 8 vCPUs (AMD EPYC).", "r²SCAN+rVV10 single point of a molecule in the DFT code, with a search for lower electronic states (13 atoms): 39 s on 8 vCPUs (AMD EPYC).", "search for the step's paths with the learned potential PET-MAD and D3(BJ) (77 atoms): 2,659 s on 16 vCPUs (Intel Xeon).", "r²SCAN+rVV10 search for saddles and their ends in the DFT code, with the learned potential PET-MAD choosing the steps (77 atoms): 29,203 s on 32 vCPUs (Intel Xeon).", "search for the lowest product with the learned potential PET-MAD and D3(BJ) (77 atoms): 493 s on 16 vCPUs (Intel Xeon).", "r²SCAN+rVV10 search near a path's top in the DFT code, with the learned potential PET-MAD choosing the steps, 2 runs (77 atoms): 572 to 2,659 s each on 16 vCPUs (AMD EPYC, Intel Xeon).", "rev-vdW-DF2 single point, with a search for lower electronic states, 4 runs (64 to 77 atoms): 259 to 1,549 s each on 16 vCPUs (AMD EPYC, Intel Xeon).", "optB88-vdW single point, with a search for lower electronic states, 4 runs (64 to 77 atoms): 250 to 710 s each on 16 vCPUs (AMD EPYC, Intel Xeon).", "RPBE single point, with a search for lower electronic states, 4 runs (64 to 77 atoms): 333 to 1,623 s each on 16 vCPUs (AMD EPYC, Intel Xeon).", "rev-vdW-DF2 single point of a molecule in the DFT code, with a search for lower electronic states (13 atoms): 60 s on 8 vCPUs (Intel Xeon).", "optB88-vdW single point of a molecule in the DFT code, with a search for lower electronic states (13 atoms): 60 s on 8 vCPUs (Intel Xeon).", "RPBE single point of a molecule in the DFT code, with a search for lower electronic states (13 atoms): 34 s on 8 vCPUs (Intel Xeon).", "r²SCAN+rVV10 force constants by finite differences in the DFT code, 4 runs (64 to 77 atoms): 293 to 15,666 s each on 16 vCPUs (AMD EPYC, Intel Xeon).", "r²SCAN+rVV10 force constants by finite differences in the DFT code (13 atoms): 1,872 s on 8 vCPUs (Intel Xeon)."]}